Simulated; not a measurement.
{"formula": "Ni3Al7", "space_group": "Im-3m", "property": "surface energy and work function", "of": {"face": "(1 0 0)", "termination": "half a plane of Al, with NiAl4 at 0.76 Å beneath it as cut"}, "method": {"name": "r²SCAN on a slab", "program": "dft", "known_error": "In our r²SCAN tests, work functions were 0.2 eV too low on average and up to 0.7 (37 faces of 16 crystals), and five elements' mean surface energies within 21% of measurement; compounds' are untested."}, "notes": ["The slab has no spin, so any moment that Ni would take up at the face is left out.", "The surface stress is rough: in our test on one face of a metal, it went from 0.8 to 1.9 N/m with the mesh and the thickness.", "The cut leaves half of one plane on each side, and a face that ends in a whole plane can have very different values.", "The cut breaks 17.4 Ni–Al (2.43 to 2.45 Å) and 11.6 Al–Al (2.60 to 2.94 Å) bonds per nm², for the two new faces together.", "The slab is bare and stoichiometric. A learned potential (PET-OMat) chose its cut and starting positions, from which r²SCAN relaxed it. A reconstruction may have been missed, and no other thickness was tried."], "caution": "Some of these results are doubtful; see the notes after them.", "values": {"surface_energy_J_per_m2": 1.71, "work_function_eV": 4.2, "tensile_surface_stress_averaged_over_directions_N_per_m": 1.4, "outer_atoms_move_out_from_slab_middle_A": {"Al": -0.28}}, "structure": {"cell": {"a": 8.31}, "sites": [["Ni", "12e", 0.3488, 0, 0], ["Al", "12d", 0.25, 0, 0.5], ["Al", "16f", 0.1598, 0.1598, 0.1598]], "relaxed_in": "r²SCAN", "starting_structure": "a calculated one from the Alexandria database", "slab": {"atoms": 60, "thickness_A": 12.5, "surface_cell": {"a": 8.31, "b": 8.31, "gamma": 90.0}}}, "ground_state": {"method": "r²SCAN", "program": "dft", "energy_above_hull_meV_per_atom": 34, "magnetic_order": "none"}, "notes_on_the_results": {"notes": ["Relaxing forms new Ni–Al bonds of 2.41 Å in place of severed ones.", "It moves Al atoms by up to 1.4 Å, so the values are of a face that has rearranged, and may no longer end as it was cut.", "Another cut of this face gives 1.77 J/m², as the mean of its two sides."]}, "run_times": {"this_property": ["The learned potential PET-OMat, first guess at the structure, which DFT may not use (20 atoms): 8 s on 4 vCPUs (Intel Xeon).", "The learned potential PET-OMat, screening and relaxations of candidate slabs, 4 runs: from 66 s (at most 112 atoms, 1 face) to 4.5 min (at most 112 atoms, 6 faces) on 16 vCPUs, summing to 9.3 min.", "r²SCAN relaxation in a fixed cell, 5 runs (cell with vacuum): from 34 s (100 atoms, 16 k-points, 5 steps) to 2.5 min (60 atoms, 25 k-points, 7 steps) on 16 vCPUs, summing to 6.8 min.", "r²SCAN single point, 2 runs: 53 s (20 atoms, 784 k-points) and 2.2 min (100 atoms, 25 k-points, cell with vacuum) on 4 vCPUs.", "r²SCAN single point, 7 runs: from 17 s (20 atoms, 700 k-points) to 2.1 min (60 atoms, 49 k-points, cell with vacuum) on 16 vCPUs, summing to 6.7 min.", "Together these used 6.3 vCPU-hours.", "These runs were for 5 cuts of its faces together."]}}